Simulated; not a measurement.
{"formula": "AlVSbO6", "space_group": "P4_2nm", "property": "lattice thermal conductivity", "of": {"temperature_K": 600}, "method": {"name": "the phonons' Boltzmann equation with three-phonon, four-phonon and isotope scattering but none by spins, and wave-like tunnelling between branches, on forces from r²SCAN+U", "program": "The DFT code, phono3py 4.13 and FourPhonon 1.3, with our own scripts for the force constants", "known_error": "In our test of r²SCAN near 300 K on 44 crystals that are bonded in three dimensions, it lay typically 13% above single crystals' measured values and 50% above polycrystals', and one in ten was off by a factor of 2. None of those was a metal or a magnet, or held hydrogen."}, "notes": ["The crystal is taken as perfectly ordered, and any mixing of its elements on one kind of site, as in a solid solution, would usually lower the conductivity, and greatly if their masses differ widely.", "The conductivity is a mean over directions, for the perfect lattice as it is at 0 K, whether or not that survives to this temperature.", "The force constants were fitted to the forces in 78 randomly displaced supercells, with Born charges found by perturbation theory with PBEsol+U, on the crystal as relaxed in that, with a U of 2.4 eV on V.", "The forces are those of the antiferromagnetic state that was calculated, at 0 K. Heat that the spins carry is left out, and so is their scattering of phonons. That scattering would lower the lattice's part, above all where the spins are disordered. In our test at 300 K, MnF₂, MnO and MnTe, and NiO and Fe₂O₃ with a U, came out at 0.7 to 1.4 times their measured conductivities, but Cr₂O₃ at 3.4 times.", "The strongest bonds set the cubic forces' share, which says little of a loosely held atom.", "The carriers' medians are weighted by the heat that each mode carries, and that of the free path needn't be the product of the other two. These medians follow whichever modes still carry the heat, so more scattering can raise them.", "Branches are counted from the lowest at each wavevector.", "The phonons' mesh has 405 wavevectors, and a listed mode's share of the heat is that of all its equivalent wavevectors together. The modes nearest Γ also stand for the longer waves that the mesh misses, so their shares, and those of the lowest frequencies, depend on the mesh.", "Tunnelling between branches is in the conductivity, and is left out of the shares of the heat and of the medians.", "The heat capacity and the diffusivity too are the vibrations' alone.", "Wavevectors q are in the reciprocal axes of the conventional cell.", "The values leave out spin–orbit coupling.", "The remaining notes are on the crystal's structure and ground state.", "r²SCAN+U can choose the wrong magnetic order, or give one to a crystal that really has none.", "A U can give moments to a compound with one d electron that really has none, as it does the metal SrVO₃, and VO₂, whose ions really pair."], "values": {"conductivity_W_per_m_K": 9.0, "conductivity_by_axis_W_per_m_K": {"a": 8.5, "b": 8.5, "c": 10}, "isotopically_pure_conductivity_W_per_m_K": 9.1, "conductivity_in_100_nm_grains_W_per_m_K": 6.3, "conductivity_by_axis_within_one_100_nm_grain_W_per_m_K": {"a": 6.2, "b": 6.2, "c": 6.7}, "frequency_below_which_heat_is_carried_in_100_nm_grains_cm-1": {"50%": 122, "90%": 350}, "percent_of_heat_by_the_lowest_three_branches_in_100_nm_grains": 59, "lattice_thermal_diffusivity_mm2_per_s": 2.4, "isochoric_heat_capacity_MJ_per_m3_K": 3.71, "heat_carriers": {"median_free_path_nm": 28, "median_speed_km_per_s": 4.5, "median_lifetime_ps": 6.7, "percent_of_heat_capacity_that_carries_half_the_heat": 0.67}, "frequency_below_which_heat_is_carried_cm-1": {"50%": 94, "90%": 320}, "percent_of_heat_by_frequency_cm-1": {"0 to 50": 13, "50 to 100": 41, "100 to 150": 19, "150 to 200": 10, "200 to 250": 2, "250 to 300": 3, "300 to 350": 4, "350 to 400": 3, "over 400": 4}, "percent_of_heat_by_branch": {"1": 32, "2": 18, "3": 21, "4": 3, "5": 6, "6": 2, "7 to 54": 17}, "modes_that_carry_the_most_heat": [{"branch": 3, "at": "q = (0, 0, 1/5)", "equivalent_wavevectors": 2, "frequency_cm-1": 71, "speed_km_per_s": 9.3, "lifetime_ps": 26, "percent_of_heat": 5.2}, {"branch": 1, "at": "q = (1/9, 0, 0)", "equivalent_wavevectors": 4, "frequency_cm-1": 42, "speed_km_per_s": 5.0, "lifetime_ps": 40, "percent_of_heat": 5.2}, {"branch": 3, "at": "q = (1/9, 0, 1/5)", "equivalent_wavevectors": 8, "frequency_cm-1": 96, "speed_km_per_s": 8.4, "lifetime_ps": 7.8, "percent_of_heat": 4.8}, {"branch": 3, "at": "q = (1/9, 0, 0)", "equivalent_wavevectors": 4, "frequency_cm-1": 63, "speed_km_per_s": 7.5, "lifetime_ps": 15, "percent_of_heat": 4.5}, {"branch": 1, "at": "q = (1/9, 0, 1/5)", "equivalent_wavevectors": 8, "frequency_cm-1": 51, "speed_km_per_s": 4.5, "lifetime_ps": 21, "percent_of_heat": 3.6}, {"branch": 1, "at": "q = (1/9, 1/9, 1/5)", "equivalent_wavevectors": 8, "frequency_cm-1": 55, "speed_km_per_s": 4.0, "lifetime_ps": 24, "percent_of_heat": 3.1}, {"branch": 1, "at": "q = (1/9, 1/9, 0)", "equivalent_wavevectors": 4, "frequency_cm-1": 40, "speed_km_per_s": 3.4, "lifetime_ps": 58, "percent_of_heat": 3.0}, {"branch": 1, "at": "q = (0, 0, 1/5)", "equivalent_wavevectors": 2, "frequency_cm-1": 38, "speed_km_per_s": 5.0, "lifetime_ps": 39, "percent_of_heat": 2.2}], "heat_capacity_weighted_anharmonic_linewidth_percent_of_frequency": 2.3, "cubic_forces_at_classical_thermal_displacements_percent_of_harmonic": 17, "four_phonon_percent_of_heat_carrying_phonons_scattering": 5, "tunnelling_percent_of_conductivity": 8}, "structure": {"cell": {"a": 4.498, "c": 8.955}, "sites": [["Al", "2a", 0, 0, 0], ["V", "2a", 0, 0, 0.3317], ["Sb", "2a", 0, 0, 0.6652], ["O", "4c", 0.1896, 0.1896, 0.1627], ["O", "4c", 0.1985, 0.1985, 0.8369], ["O", "4c", 0.2003, 0.2003, 0.4958]], "relaxed_in": "r²SCAN+U (U = 1 eV on V)", "starting_structure": "a guess, made by putting other elements into another crystal's structure, and relaxing or resizing it with learned potentials"}, "ground_state": {"method": "r²SCAN+U", "program": "dft", "energy_above_hull_meV_per_atom": 0, "magnetic_order": "antiferromagnetic"}, "notes_on_the_results": {"notes": ["The conductivity would be 5% higher without four-phonon scattering, and unchanged in the relaxation-time approximation.", "Our own correction for the longest sound waves, which phono3py's mesh samples poorly, gives 15% of the conductivity.", "The grains' walls are taken to scatter every phonon. The conductivity in grains includes 0.76 W/(m K) of tunnelling, which was calculated again with the walls' scattering added to the modes' widths. The values by axis within one grain include tunnelling.", "Tunnelling isn't calculated again for the mean values without four-phonon scattering and with one isotope of each element, but is held at 0.75 W/(m K).", "By the fitted force constants, the lowest optical mode at Γ is 132 cm⁻¹, moving the atoms mostly perpendicular to c, with 72% of its kinetic energy on Sb and 19% on V; and the lowest mode of the waves that double the cell, at Z, is 86 cm⁻¹, moving the atoms mostly perpendicular to c, with 51% of its kinetic energy on Sb, 23% on O and 19% on V. A mode can be low because its atoms are heavy, so these shares needn't show which atom is held most loosely.", "A separate calculation of its harmonic spectrum, by frozen waves, found no imaginary mode at its own wavevectors."]}, "run_times": {"this_property": ["Drawing of randomly displaced supercells: 2 s on 4 vCPUs (AMD EPYC).", "r²SCAN+U single point, 82 runs (spin-polarised): from 14 s (54 atoms, 12 k-points) to 2.2 min (90 atoms, 3×3×3 k-mesh) on 16 vCPUs (AMD EPYC), summing to 52 min.", "PBEsol+U single point, 5 runs (18 atoms, spin-polarised): from 10 s (36 k-points, light settings) to 28 s (192 k-points) on 4 vCPUs (AMD EPYC), summing to 83 s.", "PBEsol+U search for the lowest filling of the orbitals, 2 runs (18 atoms, 18 k-points, spin-polarised, light settings): 9 to 29 s each on 4 vCPUs (AMD EPYC).", "PBEsol+U relaxation (18 atoms, 75 k-points, spin-polarised, 5 steps): 12 s on 16 vCPUs (AMD EPYC).", "PBEsol+U single point with band energies, 3 runs (18 atoms, 192 k-points, spin-polarised): from 14 s (bands at 34 k-points) to 23 s (bands at 88 k-points) on 16 vCPUs (AMD EPYC), summing to 54 s.", "PBEsol+U DFPT permittivity and Born charges with their ground state (18 atoms, 72 k-points, further k-points of its own for the field's response, spin-polarised): 34 s on 16 vCPUs (AMD EPYC).", "phono3py and FourPhonon, phonon Boltzmann transport with three-phonon scattering and randomly sampled four-phonon processes, after a fit of force constants to given forces (18 atoms, 405 three-phonon q-points): 3.1 min on 16 vCPUs (AMD EPYC).", "Together these used 15 vCPU-hours."]}}